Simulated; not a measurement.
{"formula": "Rb2BaZn3F12", "space_group": "R-3m", "property": "electric field gradients and quadrupole couplings", "method": {"name": "r²SCAN", "program": "dft", "known_error": "In our tests on 74 crystals, none a known magnet or with a U, 83 quadrupole couplings lay typically 10% from the measured ones, but small ones can be far off, and in four salts with nearly degenerate d orbitals Fe's Mössbauer splittings were mostly 1.6 to 3 times too large."}, "notes": ["The gradients are for atoms at rest. Vzz is the tensor's principal value of largest size. A coupling is the size of eQVzz/h, for the isotope's tabulated quadrupole moment Q (Stone, IAEA, INDC(NDS)-0833, 2021). A site's number counts its element's sites in the structure's order.", "The gradients are those of the magnetic state, whose order, uneven filling of the orbitals or slight distortion can give a site a gradient or an asymmetry that the structure's symmetry forbids. Where it makes a site's atoms differ, the largest is given. An NQR line leaves out the hyperfine field of that order, which would split it.", "The remaining notes are on the crystal's structure and ground state.", "Without a U, r²SCAN can turn an insulating oxide or halide with moments into a metal.", "r²SCAN can give a metal moments that are too large, or that the real one lacks, and can choose the wrong order."], "caution": "Some of these results are doubtful; see the notes after them.", "values": {"sites": {"Rb": {"Vzz_1e21_V_per_m2": -1.64, "asymmetry": 0.0, "isotope": "87Rb", "quadrupole_coupling_size_MHz": 5.29, "highest_NQR_line_MHz": 2.64}, "Ba": {"Vzz_1e21_V_per_m2": 6.86, "asymmetry": 0.0, "isotope": "137Ba", "quadrupole_coupling_size_MHz": 39.1, "highest_NQR_line_MHz": 19.6}, "Zn": {"Vzz_1e21_V_per_m2": 2.88, "asymmetry": 0.54, "Vzz_axis": "at 12° to its shortest bond (to F)", "isotope": "67Zn", "quadrupole_coupling_size_MHz": 8.49, "highest_NQR_line_MHz": 2.42}, "F1": {"Vzz_1e21_V_per_m2": 11.8, "asymmetry": 0.14}, "F2": {"Vzz_1e21_V_per_m2": 14.6, "asymmetry": 0.06}}}, "structure": {"cell": {"a": 7.537, "c": 17.052}, "sites": [["Rb", "6c", 0, 0, 0.3927], ["Ba", "3a", 0, 0, 0], ["Zn", "9d", 0.5, 0, 0.5], ["F", "18h", 0.1261, 0.8739, 0.144], ["F", "18h", 0.1421, 0.8579, 0.7254]], "relaxed_in": "r²SCAN", "starting_structure": "a calculated one from the Alexandria database"}, "ground_state": {"method": "r²SCAN", "program": "dft", "energy_above_hull_meV_per_atom": 12, "magnetic_order": "ferromagnetic", "kind_of_order_is_decided_in_this_method": false}, "notes_on_the_results": {"notes": ["At Rb, Ba, F1 and F2, a coarser mesh of k-points may change the gradient by up to a quarter, or by 0.04 × 10²¹ V/m² where it is small.", "The remaining notes are on the crystal's structure and ground state.", "The magnetic order is undecided, since the lowest states are too close to rank with confidence.", "The ground state's Fermi level lies about 0.3 eV below a gap of about 6.0 eV, with 2 holes between them for every 18 atoms."]}, "run_times": {"this_property": ["r²SCAN single point with electric field gradients, 2 runs (18 atoms, spin-polarised): 23 s (7×7×7 k-mesh) and 81 s (9×9×9 k-mesh) on 16 vCPUs."]}}